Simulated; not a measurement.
{"formula": "GdB6", "space_group": "Pm-3m", "property": "the elastic constants, and the bulk, shear and Young's moduli", "method": {"name": "small strains, starting from the crystal as relaxed in AM05", "program": "VASP 6.6.1", "run_in": "AM05", "as_run": ["VASP strained the relaxed crystal, in AM05."], "in_general": "The cell is strained slightly along each independent direction, its atoms are relaxed, and the elastic constants are read from the stresses, in the ground state's own method and magnetic order. The moduli are Hill's means for a dense polycrystal at 0 K. They say how a perfect crystal gives at first, and nothing of when it yields or breaks. Our DFT code, VASP or ABINIT gives the forces and stresses, and our own scripts fit the constants to them. Outside our DFT code they also relax the atoms, and they correct VASP's stress for its cutoff."}, "notes": ["VASP strained the relaxed crystal, in AM05."], "caution": "Some of these results are doubtful; see the notes after them.", "values": {"bulk_modulus_in_GPa": 173, "shear_modulus_in_GPa": 96, "Young's_modulus_in_GPa": 243}, "structure": {"cell": {"a": 4.088}, "sites": [["Gd", "1a", 0, 0, 0], ["B", "6f", 0.199, 0.5, 0.5]], "relaxed_in": "AM05", "starting_structure": "a measured one from the Crystallography Open Database"}, "notes_on_the_results": {"notes": ["Elastic constants in GPa (atoms relaxed under strains of about 2%, averaged over magnetic domains): C₁₁ = 477, C₁₂ = 21.3, C₄₄ = 48.9.", "A polycrystal, by Hill's mean: bulk modulus 173 GPa, shear modulus 95.9 GPa, Young's modulus 243 GPa, Poisson's ratio 0.27. The crystal is so anisotropic that the mean is only a rough guide, since Reuss's and Voigt's bounds put the shear modulus between 71.3 and 121 GPa."]}, "run_times": {"this_calculation": ["The learned potential PET-OMat, finite-difference Hessian to precondition DFT's relaxation, 5 runs (14 atoms): 8 to 9 s each on 4 vCPUs (AMD EPYC), summing to 41 s.", "VASP, AM05 relaxation in a fixed cell for the elastic constants, 5 runs (14 atoms, 1,400 k-points, spin-polarised): from 6.3 min (2 steps) to 37 min (3 steps) on 16 vCPUs (AMD EPYC), summing to 1.7 h.", "Together these used 27 vCPU-hours."]}}